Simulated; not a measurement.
{"pair": "Y–Ir", "atomic_numbers": [39, 77], "series": ["Short-range repulsion between Y and another atom", "Short-range repulsion between Ir and another atom"], "about": "The energy of two neutral atoms as they're pushed together, over that of the separate atoms in the same method. It sets how an ion scatters and slows in plasma etching, sputtering and implantation. Each value is that of the lowest electronic state found with the nuclei at rest. A real collision can be too fast to stay in that state, and can eject electrons, and in a solid the neighbours change the last few eV.", "method": "All-electron calculations in PySCF, spin-unrestricted, with scalar relativity (spin-free X2C), Gaussian nuclei, density fitting and no spin–orbit coupling. The basis is Dyall's uncontracted all-electron triple-zeta one, to which we added even-tempered diffuse functions, and d and f functions in its gaps. It has no counterpoise correction. Of the functionals, r²SCAN is the main one, and only ωB97M-V has a term for dispersion.", "search": "At each distance r²SCAN searched the spins and the numbers of filled σ, π, δ and φ orbitals, in the like double-zeta basis, with real orbitals and the symmetry C2v. It moved one electron at a time, tried the neighbouring distances' configurations and orbitals, and tried opposite spins on the two atoms. The other methods ranked up to twelve of its configurations within 2 eV of its lowest, in that basis. Its own lowest few and each of theirs were then run in the triple-zeta basis, where each method gives its lowest. They all start from r²SCAN's orbitals, so they can miss a state that it puts higher or lacks, as where Hartree–Fock would part the two spins further, or slide into another of the same symmetry. No solution's stability was tested, so one may be a saddle point, and too high. For each free atom, up to eight within 2 eV were run in every method. A d-block atom was also run from every high-spin filling of its s and d orbitals, and of their hybrids. Under about 100 eV, Hartree–Fock then made a like search of its own for the pair, and gives the lower of its two results. MP2 and CCSD(T) weren't run on that search's states.", "correlated_methods": "CCSD(T) is unrestricted MP2 in the triple-zeta basis, plus the difference between CCSD(T) and MP2 in the double-zeta one, without its highest empty orbitals. For the pair it's the lowest over the configurations that are lowest in r²SCAN, ωB97M-V or MP2. A run with an amplitude over 0.6 has broken down, and isn't counted, for the pair or for an atom. CCSD(T) also needs the same Hartree–Fock determinant in both bases. So under 100 eV it isn't given where a jump in the difference between their MP2 correlation energies suggests otherwise, as at about 0.2% of points. MP2 and CCSD(T) correlate the outer 18 of the 116 electrons, and are given only at distances where a gap still lies between those and the rest. In MP2 tests of four heavy pairs that freeze shallow shells, that raised the repulsion by up to 4% at 20 to 110 eV, and by up to 16% at a few eV.", "formulas": "ZBL, Kr–C and Molière aren't calculations of this pair. They're the general screened Coulomb formulas that simulators of sputtering and implantation use, with the last two on Firsov's screening length, as in SDTrimSP's manual (Mutzke et al., report IPP 2019-02).", "numerical_checks": "A sample of 89 pairs was searched again, about twice as widely. Atoms with open d shells are the hardest to search, and there is one such atom in 39 of those pairs, and two in 14. Of the sample's 1845 distances, the second search was over 0.05 eV lower at 5 (at worst by 0.08 eV, for Mg–La at 2.2 Å, or 4% of its energy of 2.11 eV), and the first at 4 (at worst by 0.12 eV, for Br–Zr at 2 Å, or 7.1% of its energy of -1.67 eV). At 24 test geometries of 12 pairs, a much finer grid, exact integrals on the same density, and dropping fewer nearly dependent functions each moved r²SCAN's repulsion by at most 0.004 eV, and at most 0.7%.", "lab_check": "This sort of pair hasn't been checked against measurements, which we have only for pairs of noble gases. Pairs of noble gases missed our check against 26 curves of 14 pairs, which were fitted to the scattering of fast beams between 1954 and 1974, and mostly come from one review (Leonas, Sov. Phys. Usp. 15, 266 (1973)). At the middles of those curves, from 0.4 to 78 eV, r²SCAN's closest approach is off by a mean 5.4% (the mark was 5%, the signed mean is +3.7% and the worst 13%), CCSD(T)'s by 5.4% and the ZBL formula's by 9.7%. In its changes between pairs, of a mean 0.61 Å, r²SCAN is off by 21% (the mark was a third), with the right sign in 219 of the 222 over 0.1 Å.", "doubts": ["All the methods lack spin–orbit coupling, which is strong in Ir. In rough tests of six pairs with W, Pt, Pb or Bi (smeared r²SCAN without spin, in the double-zeta basis), it raised the repulsion by 8 to 48% at 2 to 5 eV, and moved it by up to 5% near 35 eV, and by at most 0.6% over 200 eV. So the last few eV are probably too low, and the free atom's spin needn't be the real one's.", "Some of these results are doubtful; see the notes after them."], "free_atoms_in_r²SCAN": {"Y": {"spin": 1, "highest_filled_level_eV": -3.2}, "Ir": {"spin": 3, "highest_filled_level_eV": -5.71}}, "energies_eV": [{"distance_Å": 0.35, "r²SCAN": 10135.3, "LDA": 10112.3, "PBE0": 10129.9, "ωB97M-V": 10135.3, "Hartree–Fock": 10147.2, "MP2": 10144.5, "CCSD(T)": 10145.0, "ZBL": 11044.0, "Kr–C": 9903.8, "Molière": 11340.3}, {"distance_Å": 0.4, "r²SCAN": 6972.3, "LDA": 6952.6, "PBE0": 6968.0, "ωB97M-V": 6972.5, "Hartree–Fock": 6983.5, "MP2": 6979.0, "CCSD(T)": 6979.8, "ZBL": 7590.4, "Kr–C": 6739.5, "Molière": 8073.2}, {"distance_Å": 0.45, "r²SCAN": 4894.8, "LDA": 4878.1, "PBE0": 4891.1, "ωB97M-V": 4894.8, "Hartree–Fock": 4904.0, "ZBL": 5365.0, "Kr–C": 4711.4, "Molière": 5867.7}, {"distance_Å": 0.5, "r²SCAN": 3461.6, "LDA": 3448.4, "PBE0": 3458.7, "ωB97M-V": 3461.6, "Hartree–Fock": 3467.2, "ZBL": 3879.0, "Kr–C": 3367.6, "Molière": 4330.2}, {"distance_Å": 0.6, "r²SCAN": 1843.7, "LDA": 1834.3, "PBE0": 1842.0, "ωB97M-V": 1843.9, "Hartree–Fock": 1848.2, "ZBL": 2137.4, "Kr–C": 1814.0, "Molière": 2436.0}, {"distance_Å": 0.7, "r²SCAN": 1061.4, "LDA": 1054.0, "PBE0": 1060.5, "ωB97M-V": 1062.0, "Hartree–Fock": 1066.7, "MP2": 1061.9, "CCSD(T)": 1063.3, "ZBL": 1241.6, "Kr–C": 1030.4, "Molière": 1412.6}, {"distance_Å": 0.8, "r²SCAN": 632.4, "LDA": 626.1, "PBE0": 631.6, "ωB97M-V": 632.7, "Hartree–Fock": 637.9, "MP2": 633.2, "CCSD(T)": 634.5, "ZBL": 750.1, "Kr–C": 608.0, "Molière": 836.8}, {"distance_Å": 0.9, "r²SCAN": 378.9, "LDA": 373.8, "PBE0": 378.4, "ωB97M-V": 379.3, "Hartree–Fock": 384.3, "MP2": 379.2, "CCSD(T)": 380.8, "ZBL": 467.7, "Kr–C": 368.7, "Molière": 503.6}, {"distance_Å": 1.0, "r²SCAN": 228.3, "LDA": 224.2, "PBE0": 227.9, "ωB97M-V": 228.7, "Hartree–Fock": 233.2, "MP2": 228.1, "CCSD(T)": 229.7, "ZBL": 299.3, "Kr–C": 228.1, "Molière": 306.9}, {"distance_Å": 1.1, "r²SCAN": 138.1, "LDA": 134.7, "PBE0": 137.9, "ωB97M-V": 138.7, "Hartree–Fock": 142.9, "MP2": 137.7, "CCSD(T)": 139.3, "ZBL": 196.1, "Kr–C": 143.3, "Molière": 189.0}, {"distance_Å": 1.2, "r²SCAN": 83.16, "LDA": 80.07, "PBE0": 83.03, "ωB97M-V": 83.77, "Hartree–Fock": 87.9, "MP2": 82.44, "CCSD(T)": 84.18, "ZBL": 131.1, "Kr–C": 91.03, "Molière": 117.3}, {"distance_Å": 1.3, "r²SCAN": 48.95, "LDA": 46.11, "PBE0": 48.9, "ωB97M-V": 49.66, "Hartree–Fock": 53.71, "MP2": 48.01, "CCSD(T)": 49.85, "ZBL": 89.32, "Kr–C": 58.35, "Molière": 73.32}, {"distance_Å": 1.4, "r²SCAN": 27.45, "LDA": 24.77, "PBE0": 27.48, "ωB97M-V": 28.27, "Hartree–Fock": 32.24, "MP2": 26.29, "CCSD(T)": 28.25, "ZBL": 61.91, "Kr–C": 37.68, "Molière": 46.1}, {"distance_Å": 1.5, "r²SCAN": 13.94, "LDA": 11.39, "PBE0": 14.06, "ωB97M-V": 14.89, "Hartree–Fock": 18.81, "MP2": 12.57, "CCSD(T)": 14.66, "ZBL": 43.58, "Kr–C": 24.47, "Molière": 29.14}, {"distance_Å": 1.6, "r²SCAN": 5.538, "LDA": 3.094, "PBE0": 5.75, "ωB97M-V": 6.604, "Hartree–Fock": 10.55, "MP2": 3.984, "CCSD(T)": 6.191, "ZBL": 31.1, "Kr–C": 15.97, "Molière": 18.5}, {"distance_Å": 1.8, "r²SCAN": -2.653, "LDA": -4.941, "PBE0": -2.296, "ωB97M-V": -1.397, "Hartree–Fock": 2.758, "MP2": -4.411, "CCSD(T)": -2.121, "ZBL": 16.42, "Kr–C": 6.888, "Molière": 7.541}, {"distance_Å": 2.0, "r²SCAN": -5.26, "LDA": -7.443, "PBE0": -4.821, "ωB97M-V": -3.909, "Hartree–Fock": 0.461, "MP2": -6.923, "CCSD(T)": -4.885, "ZBL": 9.014, "Kr–C": 3.009, "Molière": 3.112}], "closest_approach": {"about": "The turning point of a head-on collision with that energy in the centre-of-mass frame, by interpolating each method's energies.", "values": [{"energy_eV": 1, "distance_Å": {"r²SCAN": 1.684, "LDA": 1.636, "PBE0": 1.691, "ωB97M-V": 1.713, "Hartree–Fock": 1.92, "MP2": 1.65, "CCSD(T)": 1.698, "ZBL": 2.811, "Kr–C": 2.27, "Molière": 2.26}, "formulas'_errors_in_%_of_r²SCAN's_distance": {"ZBL": 66.9, "Kr–C": 34.8, "Molière": 34.2}, "of_the_methods_but_Hartree–Fock": {"spread_in_%_of_r²SCAN's_distance": 4.6, "against_ZBL": "all stop the atoms closer together"}}, {"energy_eV": 3, "distance_Å": {"r²SCAN": 1.643, "LDA": 1.602, "PBE0": 1.648, "ωB97M-V": 1.665, "Hartree–Fock": 1.789, "MP2": 1.616, "CCSD(T)": 1.655, "ZBL": 2.393, "Kr–C": 2.001, "Molière": 2.008}, "formulas'_errors_in_%_of_r²SCAN's_distance": {"ZBL": 45.6, "Kr–C": 21.8, "Molière": 22.2}, "of_the_methods_but_Hartree–Fock": {"spread_in_%_of_r²SCAN's_distance": 3.9, "against_ZBL": "all stop the atoms closer together"}}, {"energy_eV": 10, "distance_Å": {"r²SCAN": 1.541, "LDA": 1.514, "PBE0": 1.543, "ωB97M-V": 1.553, "Hartree–Fock": 1.609, "MP2": 1.525, "CCSD(T)": 1.549, "ZBL": 1.965, "Kr–C": 1.711, "Molière": 1.737}, "formulas'_errors_in_%_of_r²SCAN's_distance": {"ZBL": 27.5, "Kr–C": 11.0, "Molière": 12.7}, "of_the_methods_but_Hartree–Fock": {"spread_in_%_of_r²SCAN's_distance": 2.5, "against_ZBL": "all stop the atoms closer together"}}, {"energy_eV": 30, "distance_Å": {"r²SCAN": 1.385, "LDA": 1.371, "PBE0": 1.385, "ωB97M-V": 1.39, "Hartree–Fock": 1.414, "MP2": 1.379, "CCSD(T)": 1.39, "ZBL": 1.611, "Kr–C": 1.453, "Molière": 1.494}, "formulas'_errors_in_%_of_r²SCAN's_distance": {"ZBL": 16.3, "Kr–C": 4.9, "Molière": 7.8}, "of_the_methods_but_Hartree–Fock": {"spread_in_%_of_r²SCAN's_distance": 1.4, "against_ZBL": "all stop the atoms closer together"}}, {"energy_eV": 100, "distance_Å": {"r²SCAN": 1.164, "LDA": 1.158, "PBE0": 1.164, "ωB97M-V": 1.165, "Hartree–Fock": 1.174, "MP2": 1.163, "CCSD(T)": 1.166, "ZBL": 1.27, "Kr–C": 1.179, "Molière": 1.234}, "formulas'_errors_in_%_of_r²SCAN's_distance": {"ZBL": 9.1, "Kr–C": 1.3, "Molière": 6.0}, "of_the_methods_but_Hartree–Fock": {"spread_in_%_of_r²SCAN's_distance": 0.7, "against_ZBL": "all stop the atoms closer together"}}, {"energy_eV": 300, "distance_Å": {"r²SCAN": 0.946, "LDA": 0.943, "PBE0": 0.946, "ωB97M-V": 0.946, "Hartree–Fock": 0.949, "MP2": 0.946, "CCSD(T)": 0.947, "ZBL": 0.999, "Kr–C": 0.943, "Molière": 1.005}, "formulas'_errors_in_%_of_r²SCAN's_distance": {"ZBL": 5.7, "Kr–C": -0.4, "Molière": 6.2}, "of_the_methods_but_Hartree–Fock": {"spread_in_%_of_r²SCAN's_distance": 0.4, "against_ZBL": "all stop the atoms closer together"}}, {"energy_eV": 1000, "distance_Å": {"r²SCAN": 0.711, "LDA": 0.71, "PBE0": 0.711, "ωB97M-V": 0.711, "Hartree–Fock": 0.712, "MP2": 0.712, "CCSD(T)": 0.712, "ZBL": 0.742, "Kr–C": 0.706, "Molière": 0.766}, "formulas'_errors_in_%_of_r²SCAN's_distance": {"ZBL": 4.3, "Kr–C": -0.8, "Molière": 7.6}, "of_the_methods_but_Hartree–Fock": {"spread_in_%_of_r²SCAN's_distance": 0.3, "against_ZBL": "all stop the atoms closer together"}}, {"energy_eV": 3000, "distance_Å": {"r²SCAN": 0.522, "LDA": 0.521, "PBE0": 0.521, "ωB97M-V": 0.522, "Hartree–Fock": 0.522, "ZBL": 0.542, "Kr–C": 0.518, "Molière": 0.563}, "formulas'_errors_in_%_of_r²SCAN's_distance": {"ZBL": 3.9, "Kr–C": -0.7, "Molière": 8.0}, "of_the_methods_but_Hartree–Fock": {"spread_in_%_of_r²SCAN's_distance": 0.1, "against_ZBL": "all stop the atoms closer together"}}]}, "momentum_transfer_cross_section": {"about": "The classical scattering integral of 1 − cos θ over the impact area, at that energy in the centre-of-mass frame, by our own quadrature. A calculated curve counts only where it's positive, so the pair's attraction is left out. The nuclear stopping is the energy that the moving atom loses to one at rest, integrated over the impact area, and so is that area times half its loss in a head-on collision. It's for the elements' mean masses, and leaves out electronic stopping.", "values": [{"energy_eV": 100, "area_Å²": {"r²SCAN": 4.81, "LDA": 4.75, "PBE0": 4.8, "ωB97M-V": 4.82, "Hartree–Fock": 4.88, "MP2": 4.8, "CCSD(T)": 4.83, "ZBL": 5.83, "Kr–C": 4.95, "Molière": 5.35}, "formulas'_errors_in_%_of_r²SCAN's_area": {"ZBL": 21.3, "Kr–C": 3.0, "Molière": 11.3}, "nuclear_stopping": {"Y on Ir": {"energy_in_the_laboratory_eV": 146, "eV_Å²": {"r²SCAN": 304.0, "ZBL": 369.0}}, "Ir on Y": {"energy_in_the_laboratory_eV": 316, "eV_Å²": {"r²SCAN": 657.0, "ZBL": 797.0}}}}, {"energy_eV": 300, "area_Å²": {"r²SCAN": 3.26, "LDA": 3.24, "PBE0": 3.26, "ωB97M-V": 3.26, "Hartree–Fock": 3.28, "MP2": 3.27, "CCSD(T)": 3.27, "ZBL": 3.68, "Kr–C": 3.25, "Molière": 3.64}, "formulas'_errors_in_%_of_r²SCAN's_area": {"ZBL": 12.6, "Kr–C": -0.5, "Molière": 11.4}, "nuclear_stopping": {"Y on Ir": {"energy_in_the_laboratory_eV": 439, "eV_Å²": {"r²SCAN": 619.0, "ZBL": 698.0}}, "Ir on Y": {"energy_in_the_laboratory_eV": 949, "eV_Å²": {"r²SCAN": 1340.0, "ZBL": 1510.0}}}}, {"energy_eV": 1000, "area_Å²": {"r²SCAN": 1.93, "LDA": 1.92, "PBE0": 1.93, "ωB97M-V": 1.93, "Hartree–Fock": 1.93, "MP2": 1.93, "CCSD(T)": 1.93, "ZBL": 2.09, "Kr–C": 1.88, "Molière": 2.19}, "formulas'_errors_in_%_of_r²SCAN's_area": {"ZBL": 8.4, "Kr–C": -2.2, "Molière": 13.9}, "nuclear_stopping": {"Y on Ir": {"energy_in_the_laboratory_eV": 1463, "eV_Å²": {"r²SCAN": 1220.0, "ZBL": 1320.0}}, "Ir on Y": {"energy_in_the_laboratory_eV": 3162, "eV_Å²": {"r²SCAN": 2630.0, "ZBL": 2860.0}}}}, {"energy_eV": 3000, "area_Å²": {"r²SCAN": 1.07, "LDA": 1.07, "PBE0": 1.07, "ωB97M-V": 1.07, "Hartree–Fock": 1.07, "ZBL": 1.16, "Kr–C": 1.05, "Molière": 1.25}, "formulas'_errors_in_%_of_r²SCAN's_area": {"ZBL": 8.2, "Kr–C": -1.5, "Molière": 17.0}, "nuclear_stopping": {"Y on Ir": {"energy_in_the_laboratory_eV": 4388, "eV_Å²": {"r²SCAN": 2030.0, "ZBL": 2190.0}}, "Ir on Y": {"energy_in_the_laboratory_eV": 9486, "eV_Å²": {"r²SCAN": 4380.0, "ZBL": 4740.0}}}}]}, "electronic_states": {"about": "In r²SCAN. The screening is the energy as a share of the bare nuclei's repulsion. The spin is the excess of electrons with one spin over those with the other, or 2S. Where S² is well over S(S + 1), the determinant mixes several spin states, and its spin needn't be the true ground state's. Other methods' spins are given where their lowest configuration's differs. A dipole is positive if the second atom's end is. The next configuration's energy is over the lowest's, and is given only where one that was run lies within 1 eV. It has to differ in its numbers of σ, π, δ or φ electrons, or of doubly filled orbitals.", "values": [{"distance_Å": 0.35, "screening": 0.082, "electrons": "40 σ, 48 π, 23 δ, 5 φ", "spin": 2, "S²": 2.32, "highest_filled_level_eV": -4.64, "dipole_D": -1.75, "spin_in_other_methods": {"MP2": 0, "CCSD(T)": 0}, "next_configuration_eV": 0.49, "starts_tried": 25}, {"distance_Å": 0.4, "screening": 0.0645, "electrons": "41 σ, 48 π, 23 δ, 4 φ", "spin": 2, "S²": 2.01, "highest_filled_level_eV": -1.82, "dipole_D": -3.26, "spin_in_other_methods": {"Hartree–Fock": 4}, "next_configuration_eV": 0.21, "starts_tried": 27}, {"distance_Å": 0.45, "screening": 0.0509, "electrons": "42 σ, 49 π, 21 δ, 4 φ", "spin": 2, "S²": 2.01, "highest_filled_level_eV": -2.26, "dipole_D": -3.05, "next_configuration_eV": 0.46, "starts_tried": 23}, {"distance_Å": 0.5, "screening": 0.04, "electrons": "42 σ, 50 π, 20 δ, 4 φ", "spin": 2, "S²": 2.01, "highest_filled_level_eV": -2.77, "dipole_D": -1.2, "next_configuration_eV": 0.44, "starts_tried": 18}, {"distance_Å": 0.6, "screening": 0.0256, "electrons": "43 σ, 49 π, 20 δ, 4 φ", "spin": 2, "S²": 2.01, "highest_filled_level_eV": -2.6, "dipole_D": -3.16, "next_configuration_eV": 0.23, "starts_tried": 17}, {"distance_Å": 0.7, "screening": 0.0172, "electrons": "43 σ, 49 π, 20 δ, 4 φ", "spin": 2, "S²": 2.0, "highest_filled_level_eV": -2.37, "dipole_D": -4.93, "next_configuration_eV": 0.46, "starts_tried": 17}, {"distance_Å": 0.8, "screening": 0.0117, "electrons": "44 σ, 48 π, 20 δ, 4 φ", "spin": 0, "S²": 0.27, "highest_filled_level_eV": -2.9, "dipole_D": -2.89, "next_configuration_eV": 0.22, "starts_tried": 16}, {"distance_Å": 0.9, "screening": 0.00789, "electrons": "44 σ, 48 π, 20 δ, 4 φ", "spin": 0, "S²": 0.0, "highest_filled_level_eV": -3.21, "dipole_D": -3.56, "next_configuration_eV": 0.77, "starts_tried": 8}, {"distance_Å": 1.0, "screening": 0.00528, "electrons": "44 σ, 48 π, 20 δ, 4 φ", "spin": 0, "S²": 0.0, "highest_filled_level_eV": -3.3, "dipole_D": -3.89, "next_configuration_eV": 0.94, "starts_tried": 8}, {"distance_Å": 1.1, "screening": 0.00351, "electrons": "44 σ, 48 π, 20 δ, 4 φ", "spin": 0, "S²": 0.0, "highest_filled_level_eV": -3.29, "dipole_D": -4.32, "next_configuration_eV": 0.94, "starts_tried": 8}, {"distance_Å": 1.2, "screening": 0.00231, "electrons": "44 σ, 48 π, 20 δ, 4 φ", "spin": 0, "S²": 0.0, "highest_filled_level_eV": -3.27, "dipole_D": -4.64, "next_configuration_eV": 0.93, "starts_tried": 8}, {"distance_Å": 1.3, "screening": 0.00147, "electrons": "44 σ, 48 π, 20 δ, 4 φ", "spin": 0, "S²": 0.0, "highest_filled_level_eV": -3.28, "dipole_D": -4.78, "next_configuration_eV": 0.97, "starts_tried": 8}, {"distance_Å": 1.4, "screening": 0.000889, "electrons": "44 σ, 48 π, 20 δ, 4 φ", "spin": 0, "S²": 0.0, "highest_filled_level_eV": -3.34, "dipole_D": -4.78, "next_configuration_eV": 0.91, "starts_tried": 8}, {"distance_Å": 1.5, "screening": 0.000484, "electrons": "44 σ, 48 π, 20 δ, 4 φ", "spin": 0, "S²": 0.0, "highest_filled_level_eV": -3.45, "dipole_D": -4.73, "next_configuration_eV": 0.92, "starts_tried": 12}, {"distance_Å": 1.6, "screening": 0.000205, "electrons": "44 σ, 48 π, 20 δ, 4 φ", "spin": 0, "S²": 0.0, "highest_filled_level_eV": -3.61, "dipole_D": -4.7, "next_configuration_eV": 0.99, "starts_tried": 12}, {"distance_Å": 1.8, "screening": -0.00011, "electrons": "44 σ, 48 π, 20 δ, 4 φ", "spin": 0, "S²": 0.0, "highest_filled_level_eV": -4.02, "dipole_D": -4.91, "starts_tried": 14}, {"distance_Å": 2.0, "screening": -0.000243, "electrons": "44 σ, 48 π, 20 δ, 4 φ", "spin": 0, "S²": 0.0, "highest_filled_level_eV": -4.26, "dipole_D": -5.42, "starts_tried": 14}]}, "convergence_with_the_basis": [{"distance_Å": 0.5, "r²SCAN_eV": {"double_zeta": 3483.3, "triple_zeta": 3461.6, "quadruple_zeta": 3455.6}, "triple_over_quadruple_in_%": 0.2}, {"distance_Å": 0.9, "r²SCAN_eV": {"double_zeta": 381.7, "triple_zeta": 378.9, "quadruple_zeta": 376.7}, "triple_over_quadruple_in_%": 0.6}, {"distance_Å": 1.4, "r²SCAN_eV": {"double_zeta": 27.89, "triple_zeta": 27.45, "quadruple_zeta": 27.17}, "triple_over_quadruple_in_%": 1.0}, {"distance_Å": 1.6, "r²SCAN_eV": {"double_zeta": 5.715, "triple_zeta": 5.538, "quadruple_zeta": 5.418}, "triple_over_quadruple_in_%": 2.2}], "against_VASP": {"about": "How close VASP's PAW files can come. These are other runs than those above: r²SCAN without spin and with Fermi smearing of 0.3 eV, for the pair and its atoms, so that both codes treat spin and occupations alike. The values are free energies. VASP had its PBE-made files, a cubic box of 11 Å and the stated cutoff. Its error is against PySCF with all electrons, and includes those of its frozen cores, its overlapping spheres, its cutoff and its box, and that of PySCF's basis. The box's reached 3.5% in tests with Cs, at 3 eV. VASP's error is given as a percentage only where the all-electron repulsion is over 3 eV. A null is a run that didn't converge or finish, as VASP's may not where its spheres overlap far.", "values": [{"distance_Å": 1.1, "all_electrons_eV": 137.5, "VASP_eV": {"Y_sv and Ir at 400 eV": 82.24, "Y_sv_GW and Ir_sv_GW at 900 eV": 139.2}, "error_in_%": {"Y_sv and Ir at 400 eV": -40.2, "Y_sv_GW and Ir_sv_GW at 900 eV": 1.2}}, {"distance_Å": 1.2, "all_electrons_eV": 82.5, "VASP_eV": {"Y_sv and Ir at 400 eV": 47.89, "Y_sv_GW and Ir_sv_GW at 900 eV": 84.8}, "error_in_%": {"Y_sv and Ir at 400 eV": -41.9, "Y_sv_GW and Ir_sv_GW at 900 eV": 2.8}}, {"distance_Å": 1.3, "all_electrons_eV": 48.29, "VASP_eV": {"Y_sv and Ir at 400 eV": 29.35, "Y_sv_GW and Ir_sv_GW at 900 eV": 49.81}, "error_in_%": {"Y_sv and Ir at 400 eV": -39.2, "Y_sv_GW and Ir_sv_GW at 900 eV": 3.2}}, {"distance_Å": 1.4, "all_electrons_eV": 26.79, "VASP_eV": {"Y_sv and Ir at 400 eV": 18.38, "Y_sv_GW and Ir_sv_GW at 900 eV": 27.5}, "error_in_%": {"Y_sv and Ir at 400 eV": -31.4, "Y_sv_GW and Ir_sv_GW at 900 eV": 2.6}}, {"distance_Å": 1.5, "all_electrons_eV": 13.29, "VASP_eV": {"Y_sv and Ir at 400 eV": 10.27, "Y_sv_GW and Ir_sv_GW at 900 eV": 13.5}, "error_in_%": {"Y_sv and Ir at 400 eV": -22.7, "Y_sv_GW and Ir_sv_GW at 900 eV": 1.6}}, {"distance_Å": 1.6, "all_electrons_eV": 4.905, "VASP_eV": {"Y_sv and Ir at 400 eV": 4.083, "Y_sv_GW and Ir_sv_GW at 900 eV": 4.896}, "error_in_%": {"Y_sv and Ir at 400 eV": -16.8, "Y_sv_GW and Ir_sv_GW at 900 eV": -0.2}}, {"distance_Å": 1.8, "all_electrons_eV": -3.257, "VASP_eV": {"Y_sv and Ir at 400 eV": -3.14, "Y_sv_GW and Ir_sv_GW at 900 eV": -3.33}}, {"distance_Å": 2.0, "all_electrons_eV": -5.878, "VASP_eV": {"Y_sv and Ir at 400 eV": -5.771, "Y_sv_GW and Ir_sv_GW at 900 eV": -5.923}}, {"distance_Å": 2.2, "all_electrons_eV": -6.299, "VASP_eV": {"Y_sv and Ir at 400 eV": -6.235, "Y_sv_GW and Ir_sv_GW at 900 eV": -6.315}}, {"distance_Å": 2.4, "all_electrons_eV": -5.852, "VASP_eV": {"Y_sv and Ir at 400 eV": -5.813, "Y_sv_GW and Ir_sv_GW at 900 eV": -5.846}}]}, "notes_on_the_results": {"doubts": ["At 0.8 Å a coupled-cluster amplitude is over 0.25, so one determinant describes the pair poorly, and MP2 and CCSD(T) are less sure there.", "At 1.5, 1.6, 1.8, 2 Å MP2 is over 1.5 eV and over 10% from CCSD(T), so its second order isn't enough there."]}, "run_times": ["a free atom's levels in PySCF, in r²SCAN and then Hartree–Fock, to choose its frozen core, 2 runs (1 atoms): 4 to 10 s each on 16 vCPUs (AMD EPYC).", "all-electron runs of a free atom in PySCF: a search of its configurations in r²SCAN, and then LDA, PBE0, ωB97M-V, Hartree–Fock, MP2 and CCSD(T), 2 runs (1 atoms): 127 to 340 s each on 16 vCPUs (AMD EPYC, Intel Xeon).", "all-electron runs of the pair at each distance in PySCF: a search of its configurations in r²SCAN, and then LDA, PBE0, ωB97M-V, Hartree–Fock, MP2 and CCSD(T) (2 atoms): 7,220 s on 32 vCPUs (AMD EPYC).", "a search of the pair's configurations, in all-electron Hartree–Fock in PySCF (2 atoms): 3,713 s on 32 vCPUs (AMD EPYC).", "all-electron runs of a free atom in PySCF, from each high-spin filling of its s and d orbitals: r²SCAN, LDA, PBE0, ωB97M-V, Hartree–Fock, MP2 and CCSD(T), 2 runs (1 atoms): 89 to 779 s each on 16 vCPUs (AMD EPYC).", "all-electron r²SCAN single points without spin in PySCF, of the pair and its atoms (2 atoms): 658 s on 16 vCPUs (AMD EPYC)."]}